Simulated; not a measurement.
{"film": "Ni", "face": "Ni(111)", "precursor": "NiCp2", "co_reactants": ["(CH3)3CNH2"], "abbreviations": {"CpH": "cyclopentadiene, C5H6", "Cp": "cyclopentadienyl, C5H5"}, "about": "A calculated cycle of thermal atomic layer deposition (ALD), in growth on one face of the film itself, so it says nothing of nucleation on another material. Its values are calculated, and use a measurement only where they say so. The precursor and the process may never have been tried, and volatility wasn't calculated. * marks an adsorbed species, (g) a gas and (s) a solid. Formulas show which atoms are joined, and no multiple bonds.", "caveat": "In rev-vdW-DF2's tests of this slab with Cl, CO and an adatom, a finer k-mesh than the energies' moved an energy of adsorption by up to 0.01 eV (0.8%), a wider cell (where the site was the same) by 0.007 eV (0.4%), and more held layers by 0.01 eV (0.6%), where the percentages are of those energies' mean size. r²SCAN+rVV10 makes the clean slab a stronger magnet than rev-vdW-DF2 does (0.81 μB an atom against 0.65), and can stand apart on it: counted from CH₄ and H₂, it puts a C atom 0.48 eV higher, against at most 0.13 on the pure metals without spin.", "series": ["Thermal ALD on Ni(111) with (CH3)3CNH2, in which the metal's precursor changes", "Thermal ALD on Ni(111) from NiCp2, in which the co-reactant changes", "Thermal ALD from NiCp2 and (CH3)3CNH2, in which the film or its face changes"], "conditions": "NiCp2 at 10 Pa for 2 s, then (CH3)3CNH2 at 100 Pa for 10 s, each followed by 5 s in vacuum.", "method": {"slab": "The slab was cut from the crystal at rev-vdW-DF2's lattice (a = 3.497 Å), and is 6.1 Å thick, with its lowest 50% of atoms held. It's a magnet in rev-vdW-DF2, with up to 0.7 μB on an atom, and the learned potentials that proposed its structures take no spin.", "dft": "Plane-wave PAW DFT in our DFT code. Each adsorbed fragment and each step was calculated alone on a slab about 11 to 14 Å wide. Learned potentials proposed poses and paths, and rev-vdW-DF2 gave the structures and the adsorbates' harmonic vibrations. r²SCAN+rVV10, optB88-vdW and RPBE are single points on those. optB88-vdW is close kin to rev-vdW-DF2, so their agreement shows little. RPBE has no dispersion, and can leave a molecule unbound on those structures, which acts as a false barrier to its landing, so its kinetics means little for bulky precursors.", "network": "The steps were listed by rule: the loss of each ligand, the scissions of small fragments, chosen transfers of H and of ligands, and the ways to volatile products. A step outside that list may be faster. A metal complex or silane that any of our cycles doses is taken only in the pose in which it lands, even where a step makes it on the face. Some have a form that is lower by 0.2 to about 2 eV, so such a step can be far too slow. A larger ligand breaks down only by the one or two routes that a rough search with the learned potential PET-MAD found easiest, and takes H in one order. That choice matters: for one Ru precursor, adding other cycles' carbon fragments cut the growth 7 to 600 times, and the precursor's own deposition thousands of times.", "rates": "Harmonic transition-state theory, on the adsorbates' own modes less a saddle's lowest, with those under 50 cm⁻¹ raised to that, and ideal gases with their full entropy. There's no tunnelling, and equivalent paths count once. Diffusion and a molecule's landing in its adsorbed state are assumed to have no barrier. An atom joins or leaves a solid, with no barrier, as a bare adatom. On a flat face a lone one usually lies well above the solid, so the last ligand may leave more easily at a real step or island. A metal atom can also do so with one of the face's O, as at a kink, and in a further run with one halogen. Either can give etching, which may or may not be real. Where DFT's layers of a compound film's own elements, or of Al or Zn, gather into islands, atoms also pass straight between those and the solids, which can speed etching as well as growth, though a step's values are a lone adatom's. Other atoms first have to leave theirs.", "simulation": "Our own mean-field rate equations, with 15 sites a nm² and nothing fitted to measurements, ran from the clean face for up to 100 cycles. Residues can go on building up for thousands, so even a growth that isn't marked as still changing may later fall, or stop. By-products never return, one with a metal, Si or B but no C or H leaves no faster than its vapour pressure in that functional allows (where it isn't also a reactant, and the calculated solids and 100 Pa of O2 can make it up; RPBE's is often many powers of ten above the others', and can give false etching), and the face keeps its structure. In a cycle, residues stay on top and block the face, and a solid that their chemical potentials favour is only noted. The precursor was also run by itself, on the steps that all its cycles on this face share, and once more with its metal's carbides, nitrides, oxides and phosphides free to grow and one atomic layer of the film within reach. Any carbon of its own can also become graphite, with no barrier, in a third such run, and in no other. In those three its own O, and its N except on a nitride, are crowded as its other fragments are. No other solid has a surface of its own, so the model can miss the growth of an oxide that ends a real window. The cycles ended sooner only where they repeated exactly, or were very slow to integrate. Any others are marked as still changing if their deposit varied by over 5% plus 0.005 atoms a nm² in the last 30, unless they swing. A swing's mean can depend on the time steps. Bare foreign adatoms that are under 1e-20 a site name no solid, unless the face also holds islands of them, or bare carbon chains.", "crowding": "A fragment's binding weakens as in DFT's layers of it, or of one with the same two or more atoms other than H, and steeply beyond the densest, which a small cell can make too sharp for a large ligand. Any other, and NH3, is raised by the layer's spreading pressure times its van der Waals footprint, and if it's volatile by at most its binding. Any attraction in DFT's layers is left out, unless single atoms gather into islands. A gas with a calculated vapour pressure counts as volatile above 1e-4 Pa, a sharp switch that can itself start or stop the growth. Only this cycle's own layers lend their curves, so another cycle on this face may crowd the same fragment differently. A molecule that may lie on top of the layer takes almost no room, so one that evaporates slowly can pile up past a layer. A metal complex's saddle is raised as its reactants are, and any other by the mean of its two sides. There are no hydrogen bonds between unlike species, so NH3 and H2O are hindered too much. In 5678 of our rev-vdW-DF2 calculations of a fragment or a saddle in a layer of another, made after this rule was chosen, the mean rise was 0.52 eV, and 0.80 eV by this rule, whose mean error was 0.50 eV (77% of the rises' mean size). 40% of those layers were of O, CO, Cl or F, and 75% on pure metals. A full layer can jam, since a step's products need their whole size in it, which can give a false lack of growth. Growth can be very sensitive to those sizes: making one residue 7% smaller cut one cycle's a hundredfold, and giving fragments that differ only in H their own sizes, in place of one, moved some onsets by over 200 K, in several functionals alike. The model also assumes that H crowds only H, that bare metal atoms crowd only each other, that a co-reactant's own O, N, halogen, Si, B, Al or Zn species crowd only each other (but for O beside a halide or oxide precursor), and that all the rest crowd each other. In DFT's layers those groups do crowd each other. The assumption stands in for a real layer's defects and for reactions on top of it, so the groups' amounts can add up to more than a real face holds. One further run has a single group. Where a layer was calculated in two cells, and its lone fragment binds more strongly in the wider one than in the narrower, that gain is left out, as is any smaller repulsion."}, "checks_against_measurements": ["This model missed our pass mark against published processes (70% of each outcome right, and temperatures within 50 K, better than guessing their median and 75% in order). So did an earlier version, whose cases guided its changes. It ran at its own doses, on flat faces, and is fitted to no case, but wasn't built blind to any. Growth counted, self-limited or not, at any temperature that the paper tried, unless one foreign solid stayed favoured. The figures are rev-vdW-DF2's. Its new cases are too few for a pass. Of 6 processes that grew the metal, it grew it in 3, but all of those are just old cases with one more dose. In 6 that grew an oxide or a nitride, it grew no metal, but nothing else either. For 7 precursors, its temperatures of decomposition were a mean 219 K from the published ones (42% of the absolute temperature; +162 K with its sign), or 120 K (23%; +40 K) if their carbon can become graphite, against 85 K for guessing their median. Many of the published ones are only upper bounds, and one is disputed. On the old cases, which are no test of the changes, it grew the metal in 19 of the 24 that did (RPBE in 4, and rev-vdW-DF2 in 2 if every adsorbate crowds every other), and wrongly in 3 of the 11 that didn't. It was off by 78 K (16%; +58 K) in 18 lowest reported temperatures of growth, against 47 K for guessing, and by 267 K (50%; +255 K) in 8 of decomposition, or 126 K (24%; +37 K) with graphite, against 86 K. Temperatures outside 50 to 650 °C count as those ends, and without graphite 9 of the 15 precursors didn't decompose below 650 °C. Most of the processes that grew the metal burn the ligands of Ru, Rh or Ir, and none confirms the model's growth from a chloride, or of a silicide or an aluminide.", "The model also missed our pass mark on published processes for Co, Cu, Ni, Pt, W and four nitrides, with no silicide or aluminide among them. They were listed beforehand, but the model was then changed after runs on closely related cycles, and a few weren't calculated. In rev-vdW-DF2 it grew the metal in 13 of 15 that did (7 if every adsorbate crowds every other, and 4 in RPBE), though two of those were only a Cu precursor's own decomposition. The count stayed at 13 until more of nitrogen's steps were added, which made it 14, but that came after these results had been seen, so the gain is no test. It grew the metal in just 2 of 12 more that had been set aside as poorer tests. It grew a conducting nitride in 2 of 10 that did, and only from 450 °C. Of 28 that gave an oxide, another nitride or nothing, it wrongly grew the conductor in 11 (4 with that crowding), and nothing in 14. With O₂ or O₃ as the only co-reactant, all 12 processes of Co, Cu, Ni and W really gave oxides, but it gave the metal in 7. It was off by a mean 122 K (23% of the absolute temperature; +89 K with its sign) in 11 lowest reported temperatures of growth, most of all on the nitrides, against 79 K for guessing their median. In 11 temperatures of decomposition, many only bounds and none on Cu or Ni, it was off by 264 K (51%; +264 K), or 135 K (26%; +84 K) with graphite, against 66 K. Those figures count as 650 °C the 2 that didn't grow below that, and the 7 that didn't decompose (1 with graphite).", "Against the tabulated enthalpies of 26 whole reactions of 12 precursors (halides, carbonyls and RuO₄), for each molecule of precursor, the mean absolute error was 1.57 eV (47% of the mean size) in rev-vdW-DF2, 1.59 (47%) in r²SCAN+rVV10, 1.94 (57%) in optB88-vdW and 1.76 (52%) in RPBE. Every one was too far uphill in every method, so the methods' spread doesn't show this error. VASP repeated three of them in all but RPBE, and was a further 0.05 to 0.36 eV uphill (2% to 13% of the error). In rev-vdW-DF2, 93 differences between them of over 0.3 eV (5.1 on average) were 15% off, and 95% had the right sign. So rev-vdW-DF2 missed our pass mark (0.5 eV and 15%). For 3 that burn two precursors' ligands, the mean absolute error was 5.53 eV (8.9% of the mean size) in rev-vdW-DF2, 4.46 (7.1%) in r²SCAN+rVV10, 5.67 (9.1%) in optB88-vdW and 4.88 (7.8%) in RPBE. So rev-vdW-DF2 missed our pass mark (the same).", "Against 15 barriers of small molecules on Ru, Rh, Ir and NiAl, derived from measurements (three are those of functionals that match molecular beams, one of them RPBE), the mean absolute error was 0.41 eV (46% of the mean size) in rev-vdW-DF2, 0.50 (55%) in r²SCAN+rVV10, 0.35 (39%) in optB88-vdW and 0.16 (18%) in RPBE. On average rev-vdW-DF2 put the 7 from the gas 0.56 eV (77%) too low, the 5 splittings on the surface 0.29 eV (31%) too low and the 3 recombinations 0.28 eV (22%) too high. In rev-vdW-DF2, 29 differences between them of over 0.2 eV (0.87 on average) were 58% off, and 86% had the right sign. So rev-vdW-DF2 missed our pass mark (0.2 eV and 25%, with differences under 50% off and 85% right in sign). RPBE met it. Trends between faces are barely tested. No measured case had a halogen, a precursor or a large ligand, or was on Mo or a silicide.", "Against 9 binding energies of H, O and small molecules on Ru, Rh and Ir, derived from measurements, the mean absolute error was 0.33 eV (29% of the mean size) in rev-vdW-DF2, 0.49 (43%) in r²SCAN+rVV10, 0.33 (29%) in optB88-vdW and 0.29 (25%) in RPBE. In rev-vdW-DF2, all of them were too strong. RPBE's error is mostly that of NH₃ and two alkanes, which it binds too weakly or not at all. In rev-vdW-DF2, 7 differences between them of over 0.2 eV (0.61 on average) were 25% off, and 100% had the right sign. So rev-vdW-DF2 missed our pass mark (0.2 eV and 25%, with differences under 50% off and 85% right in sign). Trends between faces are barely tested. No measured case had a halogen, a precursor or a large ligand, or was on Mo or a compound."], "this_network": {"fragments": 96, "steps": {"with a saddle": 137, "with no saddle on their lowest proposed path": 1, "with an estimated top": 2}, "layers": 13}, "how_steps_are_given": "Each functional's list is the reaction energy and the barrier (electronic, in eV), and log10 of the rate constant per second at 200, 300 and 400 °C. All are for the bare face, and count from reactants that lie apart, so crowding changes them. A rate is the constant times each reactant's coverage, and a landing's is for one site at its dose's pressure. The bonds and the prefactor are rev-vdW-DF2's, and the prefactor goes with the electronic barrier at 300 °C. The lists of fastest steps rank only scissions, chosen transfers and desorption, and not additions or most other reverse steps, which may be faster.", "cycle": {"simulation": "rev-vdW-DF2's at 400 °C", "outcome": "no growth of Ni, with solid C favoured", "route": "A closed route for one unit of film, which doesn't run at any useful rate. It's pieced together from the commonest steps in any of that simulation's cycles, with a preference for taking up a co-reactant and for ordinary by-products. It builds more of a large ligand than it takes up, by running that ligand's breakdown backwards. That is unlikely to be real, as the listed steps can make few other large molecules.", "net": {"reaction": "NiCp2(g) + 5/16 (CH3)3CNH2(g) → Ni(s) + 35/16 CpH(g) + 5/16 HCN(g)", "electronic energy, and free energy at 200, 300 and 400 °C with each gas at 1 bar, in eV": {"rev-vdW-DF2": [0.4, -0.57, -0.75, -0.93], "r²SCAN+rVV10": [0.93, -0.04, -0.22, -0.4], "optB88-vdW": [0.36, -0.62, -0.8, -0.98], "RPBE": [0.23, -0.75, -0.93, -1.1]}, "agreement": "The functionals agree on the sign at 300 °C, where they differ by up to 0.71 eV, or 105% of its mean size.", "by_other_methods": {"about": "Enthalpy at 298 K, partly from measurement. The gases and the solid's free atoms are in each method, in Gaussians, with rev-vdW-DF2's vibrations. The atoms condense by their elements' measured enthalpies of sublimation (CRC Handbook, 2000), and a compound forms from its elements in rev-vdW-DF2. It has no spin–orbit coupling, whose lowering of a heavy atom would put deposition further downhill. No rate or simulation uses it. Against the tabulated enthalpies of 12 reductions of gaseous halides and oxides by H₂, the mean absolute error was 0.46 eV (20% of the mean size) in ωB97M-V, 0.55 (23%) in ωB97M(2) and 0.35 (15%) in CCSD(T). So ωB97M-V missed our pass mark (0.5 eV and 15%). On the 26 reactions by which the slabs' methods were checked, the mean absolute error was 0.72 eV (21% of the mean size) in ωB97M-V, 0.85 (25%) in ωB97M(2) and 0.32 (9.4%) in CCSD(T). On the 3 that burn ligands, the mean absolute error was 1.68 eV (2.7% of the mean size) in ωB97M-V, 1.68 (2.7%) in ωB97M(2) and 0.32 (2.1%) in CCSD(T) (on the 1 that gave a value). No scored case had Rh or Ir. The double hybrid ωB97M(2) can break down on Ni and Co complexes: it gives 4.0 eV for Ni(CO)4 → Ni + 4 CO, over twice CCSD(T)'s 1.9. No scored case had Co.", "enthalpy_at_25_°C_eV": {"CCSD(T)": 0.97, "ωB97M-V": 0.37, "ωB97M(2)": 1.31}}}, "doses": [{"dose": "NiCp2", "sum": "NiCp2(g) + 5/4 CCHCHC* + 5/16 CHCCHC* → Ni(s) + 35/16 CpH(g) + 1.771 CCC*", "steps": [{"step": "NiCp2(g) → NiCp2*", "rev-vdW-DF2": [-1.74, 0.0, 3.8, 3.7, 3.7], "r²SCAN+rVV10": [-1.64, 0.0, 3.8, 3.7, 3.7], "optB88-vdW": [-1.64, 0.0, 3.8, 3.7, 3.7], "RPBE": [0.05, 0.05, -1.2, -1.0, -0.8]}, {"step": "NiCp2* → Ni(Cp)* + (Cp)*", "note": "Its top isn't a converged saddle, but is held where a learned potential's was.", "rev-vdW-DF2": [-1.81, 0.5, 7.1, 7.9, 8.4], "r²SCAN+rVV10": [-1.78, 0.47, 7.4, 8.1, 8.7], "optB88-vdW": [-1.85, 0.55, 6.5, 7.4, 8.0], "RPBE": [-1.52, 0.67, 5.3, 6.4, 7.2], "log10_prefactor": 12.2}, {"step": "Ni(Cp)* → Ni* + (Cp)*", "rev-vdW-DF2": [0.13, 0.41, 8.2, 8.8, 9.2], "r²SCAN+rVV10": [0.18, 0.49, 7.2, 8.0, 8.6], "optB88-vdW": [0.22, 0.5, 7.1, 7.9, 8.5], "RPBE": [0.79, 1.14, 0.3, 2.3, 3.7], "bonds_at_the_saddle": "Ni–C 2.63 Å", "log10_prefactor": 12.3}, {"step": "CCHCHC* → 2 CHC*", "times": "5/4", "rev-vdW-DF2": [0.29, 1.38, -0.5, 2.0, 3.8], "r²SCAN+rVV10": [0.21, 1.32, 0.2, 2.5, 4.2], "optB88-vdW": [0.34, 1.45, -1.2, 1.4, 3.3], "RPBE": [0.37, 1.49, -1.6, 1.1, 3.0], "bonds_at_the_saddle": "C–C 1.98 Å", "log10_prefactor": 14.2}, {"step": "CHCCHC* → CCHC* + CH*", "times": "5/16", "rev-vdW-DF2": [0.42, 1.27, -0.2, 2.1, 3.7], "r²SCAN+rVV10": [0.58, 1.41, -1.7, 0.9, 2.7], "optB88-vdW": [0.39, 1.27, -0.1, 2.1, 3.7], "RPBE": [0.42, 1.29, -0.4, 1.9, 3.6], "bonds_at_the_saddle": "C–C 1.93 Å", "log10_prefactor": 13.3}, {"step": "CCHC* → CHC* + C*", "times": "1/8", "rev-vdW-DF2": [0.23, 1.26, 0.3, 2.6, 4.2], "r²SCAN+rVV10": [0.21, 1.19, 1.1, 3.3, 4.8], "optB88-vdW": [0.25, 1.28, 0.1, 2.5, 4.1], "RPBE": [0.34, 1.33, -0.3, 2.1, 3.8], "bonds_at_the_saddle": "C–C 2.03 Å", "log10_prefactor": 13.8}, {"step": "CCHC* + CHC* → CCHCCHC*", "times": "3/16", "rev-vdW-DF2": [-0.48, 0.99, 2.5, 4.4, 5.7], "r²SCAN+rVV10": [-0.52, 1.02, 2.3, 4.2, 5.5], "optB88-vdW": [-0.52, 0.96, 2.9, 4.7, 6.0], "RPBE": [-0.51, 1.02, 2.2, 4.1, 5.5], "bonds_at_the_saddle": "C–C 2.15 Å", "log10_prefactor": 13.1}, {"step": "CHC* → C2* + H*", "times": "39/16", "rev-vdW-DF2": [0.51, 1.3, 1.0, 3.1, 4.7], "r²SCAN+rVV10": [0.42, 1.28, 1.2, 3.3, 4.8], "optB88-vdW": [0.53, 1.35, 0.4, 2.6, 4.2], "RPBE": [0.57, 1.35, 0.4, 2.7, 4.3], "bonds_at_the_saddle": "C–H 1.46 Å", "log10_prefactor": 14.5}, {"step": "C2* → 2 C*", "times": "2/3", "rev-vdW-DF2": [0.36, 1.46, -2.3, 0.4, 2.3], "r²SCAN+rVV10": [0.66, 1.79, -5.7, -2.5, -0.2], "optB88-vdW": [0.37, 1.49, -2.6, 0.1, 2.0], "RPBE": [0.51, 1.56, -3.3, -0.4, 1.6], "bonds_at_the_saddle": "C–C 2.00 Å", "log10_prefactor": 13.3}, {"step": "C2* + CH* → CHCC*", "times": "5/16", "rev-vdW-DF2": [-0.22, 0.92, 3.3, 5.0, 6.2], "r²SCAN+rVV10": [-0.19, 1.01, 2.4, 4.3, 5.6], "optB88-vdW": [-0.23, 0.95, 3.0, 4.8, 6.0], "RPBE": [-0.25, 0.96, 2.9, 4.7, 5.9], "bonds_at_the_saddle": "C–C 1.94 Å", "log10_prefactor": 13.1}, {"step": "CHCC* → CCC* + H*", "times": "5/16", "rev-vdW-DF2": [0.37, 1.16, 2.4, 4.3, 5.7], "r²SCAN+rVV10": [0.37, 1.14, 2.6, 4.5, 5.9], "optB88-vdW": [0.42, 1.23, 1.6, 3.7, 5.2], "RPBE": [0.49, 1.29, 1.0, 3.2, 4.8], "bonds_at_the_saddle": "C–H 1.62 Å", "log10_prefactor": 14.6}, {"step": "CCHCCHC* + H* → CHCHCCHC*", "times": "3/16", "rev-vdW-DF2": [-0.12, 0.63, 6.8, 8.0, 8.8], "r²SCAN+rVV10": [-0.19, 0.61, 7.0, 8.2, 9.0], "optB88-vdW": [-0.17, 0.64, 6.7, 7.9, 8.7], "RPBE": [-0.2, 0.64, 6.7, 7.9, 8.7], "bonds_at_the_saddle": "C–H 1.80 Å", "log10_prefactor": 13.5}, {"step": "CHCHCCHC* + H* → CHCHCCHCH*", "times": "3/16", "rev-vdW-DF2": [-0.1, 0.62, 6.9, 8.0, 8.9], "r²SCAN+rVV10": [-0.14, 0.61, 7.0, 8.1, 8.9], "optB88-vdW": [-0.15, 0.63, 6.8, 8.0, 8.8], "RPBE": [-0.17, 0.63, 6.7, 7.9, 8.8], "bonds_at_the_saddle": "C–H 1.79 Å", "log10_prefactor": 13.5}, {"step": "CHCHCCHCH* + H* → CHCHCHCHCH*", "times": "3/16", "rev-vdW-DF2": [0.2, 0.55, 7.3, 8.4, 9.1], "r²SCAN+rVV10": [0.29, 0.52, 7.7, 8.6, 9.3], "optB88-vdW": [0.19, 0.58, 7.0, 8.1, 8.9], "RPBE": [0.16, 0.55, 7.4, 8.4, 9.1], "bonds_at_the_saddle": "C–H 1.65 Å", "log10_prefactor": 13.3}, {"step": "CHCHCHCHCH* → (Cp)*", "times": "3/16", "rev-vdW-DF2": [-0.52, 0.38, 8.6, 9.3, 9.9], "r²SCAN+rVV10": [-0.49, 0.42, 8.2, 9.0, 9.6], "optB88-vdW": [-0.61, 0.36, 8.8, 9.5, 10.0], "RPBE": [-0.7, 0.32, 9.2, 9.9, 10.3], "bonds_at_the_saddle": "C–C 2.04 Å", "log10_prefactor": 12.7}, {"step": "(Cp)* + H* → CpH*", "times": "35/16", "rev-vdW-DF2": [0.65, 0.91, 3.4, 5.1, 6.3], "r²SCAN+rVV10": [0.73, 0.94, 3.2, 4.9, 6.1], "optB88-vdW": [0.58, 0.95, 3.0, 4.8, 6.0], "RPBE": [0.52, 0.9, 3.5, 5.2, 6.4], "bonds_at_the_saddle": "C–H 1.42 Å", "log10_prefactor": 13.1}, {"step": "CpH* → CpH(g)", "times": "35/16", "rev-vdW-DF2": [1.73, 1.73, -0.6, 2.6, 4.7], "r²SCAN+rVV10": [1.86, 1.86, -1.9, 1.4, 3.8], "optB88-vdW": [1.64, 1.64, 0.4, 3.3, 5.4], "RPBE": [0.25, 0.25, 13.0, 13.1, 13.1], "log10_prefactor": 17.7}, {"step": "C2* + C* → CCC*", "times": "35/24", "rev-vdW-DF2": [-0.28, 1.13, 1.1, 3.2, 4.7], "r²SCAN+rVV10": [-0.24, 1.31, -0.7, 1.7, 3.4], "optB88-vdW": [-0.3, 1.16, 0.8, 3.0, 4.5], "RPBE": [-0.34, 1.24, -0.1, 2.2, 3.8], "bonds_at_the_saddle": "C–C 1.69 Å", "log10_prefactor": 13.2}, {"step": "Ni* → Ni(s)", "reaction_energy_eV": {"rev-vdW-DF2": -1.17, "r²SCAN+rVV10": -1.26, "optB88-vdW": -1.11, "RPBE": -1.05}}]}, {"dose": "(CH3)3CNH2", "sum": "5/16 (CH3)3CNH2(g) + 1.771 CCC* → 5/4 CCHCHC* + 5/16 CHCCHC* + 5/16 HCN(g)", "steps": [{"step": "(CH3)3CNH2(g) → (CH3)3CNH2*", "times": "5/16", "rev-vdW-DF2": [-1.24, 0.0, 5.0, 4.9, 4.9], "r²SCAN+rVV10": [-1.36, 0.0, 5.0, 4.9, 4.9], "optB88-vdW": [-1.33, 0.0, 5.0, 4.9, 4.9], "RPBE": [-0.2, 0.0, 2.1, 2.0, 1.9]}, {"step": "(CH3)3CNH2* → CH3C(CH2)(CH3)NH2* + H*", "times": "5/16", "rev-vdW-DF2": [0.15, 0.78, 5.6, 6.7, 7.6], "r²SCAN+rVV10": [0.03, 0.8, 5.4, 6.6, 7.5], "optB88-vdW": [0.28, 0.89, 4.5, 5.8, 6.8], "RPBE": [0.58, 1.09, 2.3, 4.0, 5.3], "bonds_at_the_saddle": "C–H 1.57 Å", "log10_prefactor": 13.6}, {"step": "CH3C(CH2)(CH3)NH2* → CH3C(CH)(CH3)NH2* + H*", "times": "5/16", "rev-vdW-DF2": [-0.29, 0.4, 10.1, 10.6, 11.0], "r²SCAN+rVV10": [-0.21, 0.48, 9.1, 9.9, 10.4], "optB88-vdW": [-0.21, 0.47, 9.3, 10.0, 10.5], "RPBE": [-0.15, 0.5, 9.0, 9.8, 10.3], "bonds_at_the_saddle": "C–H 1.59 Å", "log10_prefactor": 14.1}, {"step": "CH3C(CH)(CH3)NH2* → CH3C(C)(CH3)NH2* + H*", "times": "5/16", "rev-vdW-DF2": [-0.27, 0.38, 10.1, 10.6, 11.0], "r²SCAN+rVV10": [-0.18, 0.47, 9.1, 9.8, 10.3], "optB88-vdW": [-0.25, 0.4, 9.8, 10.4, 10.8], "RPBE": [-0.22, 0.43, 9.5, 10.1, 10.6], "bonds_at_the_saddle": "C–H 1.72 Å", "log10_prefactor": 13.9}, {"step": "CH3C(C)(CH3)NH2* → CH3C(C)CH3* + NH2*", "times": "5/16", "rev-vdW-DF2": [-0.17, 1.05, 3.0, 4.9, 6.2], "r²SCAN+rVV10": [-0.26, 1.13, 2.3, 4.2, 5.6], "optB88-vdW": [-0.18, 1.06, 2.9, 4.8, 6.1], "RPBE": [-0.16, 1.15, 2.0, 4.0, 5.4], "bonds_at_the_saddle": "C–N 2.04 Å", "log10_prefactor": 14.1}, {"step": "CH3C(C)CH3* → CH3C(C)CH2* + H*", "times": "5/16", "rev-vdW-DF2": [0.1, 0.8, 5.5, 6.7, 7.6], "r²SCAN+rVV10": [0.03, 0.86, 4.8, 6.1, 7.1], "optB88-vdW": [0.25, 0.91, 4.3, 5.7, 6.7], "RPBE": [0.45, 1.05, 2.8, 4.5, 5.7], "bonds_at_the_saddle": "C–H 1.54 Å", "log10_prefactor": 13.7}, {"step": "CH3C(C)CH2* → CH3C(C)CH* + H*", "times": "5/16", "rev-vdW-DF2": [-0.08, 0.51, 9.0, 9.7, 10.3], "r²SCAN+rVV10": [0.01, 0.57, 8.3, 9.2, 9.8], "optB88-vdW": [-0.05, 0.56, 8.4, 9.3, 9.9], "RPBE": [-0.03, 0.56, 8.4, 9.3, 9.9], "bonds_at_the_saddle": "C–H 1.70 Å", "log10_prefactor": 14.2}, {"step": "CH3C(C)CH* → CH3C(C)C* + H*", "times": "5/16", "rev-vdW-DF2": [0.1, 0.75, 6.3, 7.5, 8.4], "r²SCAN+rVV10": [0.1, 0.79, 5.8, 7.1, 8.1], "optB88-vdW": [0.15, 0.8, 5.7, 7.0, 8.0], "RPBE": [0.17, 0.84, 5.3, 6.7, 7.7], "bonds_at_the_saddle": "C–H 1.79 Å", "log10_prefactor": 14.1}, {"step": "CH3C(C)C* → CH2C(C)C* + H*", "times": "5/16", "rev-vdW-DF2": [0.69, 1.32, 0.1, 2.3, 3.9], "r²SCAN+rVV10": [0.79, 1.41, -0.8, 1.5, 3.2], "optB88-vdW": [0.71, 1.41, -0.8, 1.5, 3.2], "RPBE": [0.7, 1.55, -2.4, 0.3, 2.1], "bonds_at_the_saddle": "C–H 1.55 Å", "log10_prefactor": 13.9}, {"step": "CH2C(C)C* → CHC(C)C* + H*", "times": "5/16", "rev-vdW-DF2": [0.4, 0.95, 4.1, 5.6, 6.7], "r²SCAN+rVV10": [0.41, 0.97, 3.9, 5.4, 6.5], "optB88-vdW": [0.53, 1.09, 2.6, 4.3, 5.6], "RPBE": [0.8, 1.36, -0.3, 2.0, 3.6], "bonds_at_the_saddle": "C–H 1.80 Å", "log10_prefactor": 13.9}, {"step": "CHC(C)C* → CCC* + CH*", "times": "5/16", "rev-vdW-DF2": [-0.46, 0.53, 8.1, 9.0, 9.7], "r²SCAN+rVV10": [-0.54, 0.35, 10.0, 10.6, 11.1], "optB88-vdW": [-0.49, 0.57, 7.6, 8.7, 9.4], "RPBE": [-0.44, 0.59, 7.4, 8.5, 9.3], "bonds_at_the_saddle": "C–C 1.94 Å", "log10_prefactor": 13.7}, {"step": "CCC* → C2* + C*", "times": "25/12", "rev-vdW-DF2": [0.28, 1.41, -1.9, 0.7, 2.5], "r²SCAN+rVV10": [0.24, 1.55, -3.4, -0.5, 1.4], "optB88-vdW": [0.3, 1.46, -2.4, 0.2, 2.1], "RPBE": [0.34, 1.58, -3.7, -0.8, 1.2], "bonds_at_the_saddle": "C–C 1.69 Å", "log10_prefactor": 13.1}, {"step": "NH2* → NH* + H*", "times": "5/16", "rev-vdW-DF2": [-0.38, 0.74, 7.2, 8.2, 9.0], "r²SCAN+rVV10": [-0.31, 0.8, 6.5, 7.7, 8.5], "optB88-vdW": [-0.32, 0.82, 6.3, 7.5, 8.3], "RPBE": [-0.23, 0.87, 5.7, 7.0, 8.0], "bonds_at_the_saddle": "N–H 1.36 Å", "log10_prefactor": 14.7}, {"step": "NH* → H* + N*", "times": "5/16", "rev-vdW-DF2": [0.29, 1.37, 0.8, 3.1, 4.7], "r²SCAN+rVV10": [0.36, 1.47, -0.3, 2.2, 3.9], "optB88-vdW": [0.32, 1.43, 0.2, 2.6, 4.3], "RPBE": [0.35, 1.4, 0.5, 2.8, 4.4], "bonds_at_the_saddle": "N–H 1.39 Å", "log10_prefactor": 15.1}, {"step": "2 C* → C2*", "times": "0.7292", "rev-vdW-DF2": [-0.36, 1.11, 1.7, 3.7, 5.2], "r²SCAN+rVV10": [-0.66, 1.13, 1.5, 3.5, 5.0], "optB88-vdW": [-0.37, 1.12, 1.6, 3.6, 5.1], "RPBE": [-0.51, 1.05, 2.4, 4.3, 5.6], "bonds_at_the_saddle": "C–C 2.00 Å", "log10_prefactor": 13.5}, {"step": "C2* + H* → CHC*", "times": "45/16", "rev-vdW-DF2": [-0.51, 0.79, 5.5, 6.9, 7.9], "r²SCAN+rVV10": [-0.42, 0.86, 4.7, 6.3, 7.4], "optB88-vdW": [-0.53, 0.82, 5.1, 6.6, 7.6], "RPBE": [-0.57, 0.78, 5.6, 7.0, 7.9], "bonds_at_the_saddle": "C–H 1.46 Å", "log10_prefactor": 13.8}, {"step": "2 CHC* → CCHCHC*", "times": "5/4", "rev-vdW-DF2": [-0.29, 1.1, 1.1, 3.2, 4.6], "r²SCAN+rVV10": [-0.21, 1.11, 1.0, 3.1, 4.5], "optB88-vdW": [-0.34, 1.11, 1.0, 3.1, 4.6], "RPBE": [-0.37, 1.12, 0.9, 3.0, 4.5], "bonds_at_the_saddle": "C–C 1.98 Å", "log10_prefactor": 12.8}, {"step": "CHC* + C* → CCHC*", "times": "5/16", "rev-vdW-DF2": [-0.23, 1.04, 2.1, 4.0, 5.4], "r²SCAN+rVV10": [-0.21, 0.98, 2.7, 4.5, 5.8], "optB88-vdW": [-0.25, 1.03, 2.1, 4.1, 5.4], "RPBE": [-0.34, 0.99, 2.5, 4.4, 5.7], "bonds_at_the_saddle": "C–C 2.03 Å", "log10_prefactor": 13.1}, {"step": "CCHC* + CH* → CHCCHC*", "times": "5/16", "rev-vdW-DF2": [-0.42, 0.84, 4.1, 5.7, 6.8], "r²SCAN+rVV10": [-0.58, 0.83, 4.2, 5.8, 6.9], "optB88-vdW": [-0.39, 0.88, 3.7, 5.4, 6.5], "RPBE": [-0.42, 0.87, 3.8, 5.5, 6.6], "bonds_at_the_saddle": "C–C 1.93 Å", "log10_prefactor": 13.1}, {"step": "C* + N* → CN*", "times": "5/16", "rev-vdW-DF2": [-0.42, 1.44, -1.7, 1.0, 2.8], "r²SCAN+rVV10": [-0.78, 1.46, -1.9, 0.7, 2.6], "optB88-vdW": [-0.45, 1.45, -1.8, 0.9, 2.7], "RPBE": [-0.55, 1.4, -1.2, 1.3, 3.1], "bonds_at_the_saddle": "C–N 1.88 Å", "log10_prefactor": 13.6}, {"step": "CN* + H* → HCN*", "times": "5/16", "rev-vdW-DF2": [-0.07, 1.0, 3.3, 5.2, 6.5], "r²SCAN+rVV10": [0.06, 1.1, 2.3, 4.3, 5.7], "optB88-vdW": [-0.07, 1.02, 3.1, 5.0, 6.3], "RPBE": [-0.09, 1.0, 3.3, 5.2, 6.5], "bonds_at_the_saddle": "C–H 1.66 Å", "log10_prefactor": 13.9}, {"step": "HCN* → HCN(g)", "times": "5/16", "rev-vdW-DF2": [1.7, 1.7, -0.9, 2.2, 4.3], "r²SCAN+rVV10": [1.92, 1.92, -3.2, 0.3, 2.7], "optB88-vdW": [1.55, 1.55, 0.7, 3.5, 5.4], "RPBE": [0.83, 0.83, 8.3, 9.8, 10.8], "log10_prefactor": 17.1}]}]}, "competing_reactions": {"fastest_steps_of_each_reactant_and_ligand": {"NiCp2*": [{"step": "NiCp2* → Ni(Cp)* + (Cp)*", "values": "as above"}, {"step": "NiCp2* → Ni(cyclo[CCHCHCHCH])(Cp)* + H*", "rev-vdW-DF2": [-1.88, 0.82, 5.7, 7.0, 7.9], "r²SCAN+rVV10": [-1.97, 0.91, 4.8, 6.2, 7.3], "optB88-vdW": [-1.82, 0.93, 4.6, 6.1, 7.1], "RPBE": [-1.21, 1.05, 3.4, 5.0, 6.2], "bonds_at_the_saddle": "C–H 1.69 Å", "log10_prefactor": 14.2}, {"step": "NiCp2* + H* → Ni(Cp)* + CpH*", "note": "Its top isn't a converged saddle, but is held where a learned potential's was.", "rev-vdW-DF2": [-1.16, 5.4, 6.5, 7.3], "r²SCAN+rVV10": [-1.06, 0.61, 6.2, 7.2, 7.9], "optB88-vdW": [-1.27, 0.73, 4.9, 6.2, 7.0], "RPBE": [-1.0, 0.9, 3.1, 4.6, 5.7], "log10_prefactor": 12.5}, {"step": "NiCp2* → NiCp2(g)", "rev-vdW-DF2": [1.74, 1.74, -1.2, 2.0, 4.2], "r²SCAN+rVV10": [1.64, 1.64, 0.0, 2.9, 4.9], "optB88-vdW": [1.64, 1.64, -0.1, 2.9, 4.9], "RPBE": [-0.05, 0.0, 13.0, 13.1, 13.1], "log10_prefactor": 17.3}], "(CH3)3CNH2*": [{"step": "(CH3)3CNH2* → (CH3)3CNH2(g)", "rev-vdW-DF2": [1.24, 1.24, 4.8, 7.0, 8.4], "r²SCAN+rVV10": [1.36, 1.36, 3.5, 5.9, 7.5], "optB88-vdW": [1.33, 1.33, 3.9, 6.2, 7.8], "RPBE": [0.2, 0.2, 13.0, 13.1, 13.1], "log10_prefactor": 17.8}, {"step": "(CH3)3CNH2* → CH3C(CH2)(CH3)NH2* + H*", "values": "as above"}], "(Cp)*": [{"step": "(Cp)* → CHCHCHCHCH*", "rev-vdW-DF2": [0.52, 0.9, 3.6, 5.2, 6.3], "r²SCAN+rVV10": [0.49, 0.91, 3.6, 5.1, 6.3], "optB88-vdW": [0.61, 0.97, 2.9, 4.6, 5.8], "RPBE": [0.7, 1.02, 2.4, 4.2, 5.4], "bonds_at_the_saddle": "C–C 2.04 Å", "log10_prefactor": 13.2}, {"step": "(Cp)* → cyclo[CCHCHCHCH]* + H*", "rev-vdW-DF2": [0.67, 1.19, 2.2, 4.2, 5.6], "r²SCAN+rVV10": [1.25, 1.6, 3.7, 5.1], "optB88-vdW": [0.72, 1.24, 1.6, 3.7, 5.2], "RPBE": [0.74, 1.28, 1.2, 3.4, 4.9], "bonds_at_the_saddle": "C–H 1.89 Å", "log10_prefactor": 14.7}]}, "the_precursor_alone": {"about": "One dose and purge of the precursor on the clean face at 400 °C, in rev-vdW-DF2's simulation.", "gases_given_off_less_taken_up_per_nm2": {"H2(g)": 4.8, "NiCp2(g)": -1.7, "C2H2(g)": 0.012}, "left_on_each_nm2": {"CCHCHC*": 1.9, "CCHCCHC*": 0.88, "CCHC*": 0.85, "CHCCHC*": 0.72}, "one_of_its_routes": "NiCp2(g) → Ni(s) + 2 CCHCCHC* + 3 H2(g)", "steps": [{"step": "NiCp2(g) → NiCp2*", "values": "as above"}, {"step": "NiCp2* → Ni(Cp)* + (Cp)*", "values": "as above"}, {"step": "Ni(Cp)* → Ni* + (Cp)*", "values": "as above"}, {"step": "(Cp)* → CHCHCHCHCH*", "times": "2", "values": "as above"}, {"step": "CHCHCHCHCH* → CHCHCCHCH* + H*", "times": "2", "rev-vdW-DF2": [-0.2, 0.35, 10.6, 11.0, 11.4], "r²SCAN+rVV10": [-0.29, 0.24, 11.8, 12.1, 12.2], "optB88-vdW": [-0.19, 0.39, 10.2, 10.7, 11.1], "RPBE": [-0.16, 0.39, 10.1, 10.7, 11.1], "bonds_at_the_saddle": "C–H 1.65 Å", "log10_prefactor": 14.1}, {"step": "CHCHCCHCH* → CHCHCCHC* + H*", "times": "2", "rev-vdW-DF2": [0.1, 0.72, 6.6, 7.8, 8.6], "r²SCAN+rVV10": [0.14, 0.75, 6.3, 7.5, 8.4], "optB88-vdW": [0.15, 0.77, 6.0, 7.3, 8.2], "RPBE": [0.17, 0.8, 5.7, 7.0, 7.9], "bonds_at_the_saddle": "C–H 1.79 Å", "log10_prefactor": 14.1}, {"step": "CHCHCCHC* → CCHCCHC* + H*", "times": "2", "rev-vdW-DF2": [0.12, 0.75, 6.4, 7.6, 8.4], "r²SCAN+rVV10": [0.19, 0.8, 5.8, 7.1, 8.0], "optB88-vdW": [0.17, 0.81, 5.8, 7.1, 8.0], "RPBE": [0.2, 0.84, 5.4, 6.8, 7.8], "bonds_at_the_saddle": "C–H 1.80 Å", "log10_prefactor": 14.2}, {"step": "2 H* → H2*, with no saddle by assumption", "times": "3", "note": "Many starts of H2* fell apart as they relaxed on the learned potential PET-MAD, so the simulation lets it split and rejoin with no saddle, beside any path that has one. DFT didn't test that.", "reaction_energy_eV": {"rev-vdW-DF2": 0.82, "r²SCAN+rVV10": 0.85, "optB88-vdW": 0.79, "RPBE": 0.76}}, {"step": "H2* → H2(g)", "times": "3", "rev-vdW-DF2": [0.26, 0.26, 11.8, 12.2, 12.4], "r²SCAN+rVV10": [0.35, 0.35, 10.9, 11.4, 11.7], "optB88-vdW": [0.2, 0.2, 12.5, 12.7, 12.9], "RPBE": [0.0, 0.0, 13.0, 13.1, 13.1], "log10_prefactor": 14.4}, {"step": "Ni* → Ni(s)", "values": "as above"}]}, "by_thermodynamics": {"about": "Each reactant's most favourable overall reaction by itself or with the film, whatever its rate, among the calculated solids and this network's gases, by rev-vdW-DF2's free energy at 300 °C.", "NiCp2": {"reaction": "NiCp2(g) → Ni(s) + 15/2 C(s) + 5/2 CH4(g)", "electronic energy, and free energy at 200, 300 and 400 °C with each gas at 1 bar, in eV": {"rev-vdW-DF2": [-5.53, -6.18, -6.31, -6.42], "r²SCAN+rVV10": [-5.37, -6.02, -6.15, -6.26], "optB88-vdW": [-5.64, -6.3, -6.43, -6.54], "RPBE": [-4.35, -5.0, -5.13, -5.24]}, "agreement": "The functionals agree on the sign at 300 °C, where they differ by up to 1.30 eV, or 22% of its mean size."}, "(CH3)3CNH2": {"reaction": "(CH3)3CNH2(g) → 5/4 C(s) + 1/2 N2(g) + 11/4 CH4(g)", "electronic energy, and free energy at 200, 300 and 400 °C with each gas at 1 bar, in eV": {"rev-vdW-DF2": [-0.53, -2.19, -2.48, -2.77], "r²SCAN+rVV10": [-0.49, -2.15, -2.44, -2.73], "optB88-vdW": [-0.62, -2.29, -2.58, -2.87], "RPBE": [-0.92, -2.58, -2.88, -3.17]}, "agreement": "The functionals agree on the sign at 300 °C, where they differ by up to 0.44 eV, or 17% of its mean size."}}, "decomposition_in_the_gas": {"method": "Single points in Gaussian bases in our DFT code, on PBE0-D3(BJ) structures, for the single steps that a search with the learned potential OrbMol-v2 found likeliest. Saddles have transition-state theory's rates, and bonds that break without one a ceiling, from rejoining at every collision. The rates are for 10 Pa of the vapour in 100 Pa of N2, and are forward ones alone, so less is lost where the products rejoin. Surfaces, chains and routes of several steps aren't counted, and can be far faster. Against 5 measured rates of silanes' and aluminium alkyls' eliminations at high pressure, the rates were off by a mean factor of 18.1 in ωB97M-V, 19.8 in PBE0-D3(BJ) and 86.0 in r²SCAN-D4. As free-energy barriers, in ωB97M-V, 8 differences between them of over 0.2 eV (0.68 on average) were 29% off, and 100% had the right sign. So ωB97M-V missed our pass mark (tenfold, with differences under 50% off and 85% right in sign). No transition metal's rate was checked, nor the slowing at low pressure. These rates aren't in the simulation.", "NiCp2": {"fastest_at_400_°C": "NiCp2 → NiCp + Cp", "doubts": ["Some of these results are doubtful; see the notes after them."], "log10 of a ceiling on the calculated channels' forward rate per second at 200, 300 and 400 °C": {"ωB97M-V": [-16.3, -10.0, -5.5], "PBE0-D3(BJ)": [-17.3, -10.8, -6.2], "r²SCAN-D4": [-20.6, -13.5, -8.5], "ωB97M(2)": [-19.8, -12.8, -7.9], "CCSD(T)": [-20.6, -13.5, -8.5]}, "notes_on_the_results": {"doubts": ["ωB97M-V's energy of NiCp2 → NiCp + Cp is 38 kJ/mol below CCSD(T)'s 390 (both electronic), so the main value is unsure."]}}, "(CH3)3CNH2": {"fastest_at_400_°C": "(CH3)3CNH2 → CH3C(CH3)NH2 + CH3", "log10 of a ceiling on the calculated channels' forward rate per second at 200, 300 and 400 °C": {"ωB97M-V": [-17.9, -11.6, -7.0], "PBE0-D3(BJ)": [-16.1, -9.9, -5.6], "r²SCAN-D4": [-13.8, -7.9, -3.9], "ωB97M(2)": [-18.6, -12.3, -7.6], "CCSD(T)": [-18.3, -11.8, -7.1]}}}}, "simulated_growth": {"about": "Simulated every 25 °C. Growth is the metal's atoms a nm² in the last cycle, and counts from 0.15. It's unlimited, as in chemical vapour deposition, if it's over 30 or if a dose of the precursor by itself still deposits over a quarter as much after 200 to 1,900 s of it, on the shared steps, which lack any traps or routes that this cycle's add. That deposit may then still be changing, by tenfold or more. What one reactant deposits otherwise is named at about that share, and etching is a net loss of the metal. Such rates assume an endless supply of gas. Self-limited growth needn't be saturated, since the cycle may clear the residues that stop a reactant by itself. A window is where growth is self-limited, the metal's share of the deposit is within 9 at.% of the film's, the precursor doesn't go on depositing with its residues, and no foreign solid is named. One is named only if it's favoured at the end of every dose (in unlimited growth, of the precursor's), among the elements and the incomplete set of compounds, nearly all binary, that were calculated. The face also has to hold over one atom a nm² of each of its foreign elements, even if only in whole ligands, so a solid may be favoured within a window too. Of several, the one that gains most for each of its atoms is named, though another may be more stable. All four functionals put every checked deposition from a halide, a carbonyl or RuO4 too far uphill, by about half of its enthalpy's mean size, so a lack of growth, or etching, may be false even where they agree.", "doubt": "The precursor's carbon has no sink in the model's main runs, so any that stays shuts the face, and limits the growth by assumption. A lack of deposition by the precursor alone, or a window's upper end, is therefore no sign that it's stable. In the other limit, if its carbon can also become graphite with no barrier, which may be too easy, the precursor alone first goes on depositing at 275 °C in rev-vdW-DF2. Only bare C atoms and chains become graphite, so any other fragments can jam the face, and delay that by over 100 K.", "rev-vdW-DF2": {"outcomes": {"50 to 650 °C": "no growth of Ni, with solid C favoured"}, "°C": [100, 150, 200, 250, 300, 350, 400], "Ni in a cycle": [0, 0, 0, 0, 0, 0, 0], "Ni from the precursor alone, with no sink for its carbon": [0, 0, 0, 0, 0, 0, 0], "Ni from the precursor alone, if its residues can form solids, and its carbon graphite, with no barrier": [0, 0, 0, 0, 2.0, 6.4, 100], "C left in broken ligands by its first dose": [15, 16, 16, 17, 17, 17, 17], "at_400_°C_where_the_cycles_give_no_growth": {"left_on_each_nm2": {"CCC*": 5.4}}}, "r²SCAN+rVV10": {"outcomes": {"50 to 650 °C": "no growth of Ni, with solid C favoured"}, "°C": [100, 150, 200, 250, 300, 350, 400], "Ni in a cycle": [0, 0, 0, 0, 0, 0, 0], "Ni from the precursor alone, with no sink for its carbon": [0.0055, 0, 0, 0, 0, 0, 0], "Ni from the precursor alone, if its residues can form solids, and its carbon graphite, with no barrier": [0.0056, 0, 0, 1.1, 3.1, 33, 460], "still_changing_in_the_last_cycle": "50 °C", "C left in broken ligands by its first dose": [13, 16, 17, 17, 17, 17, 17], "at_400_°C_where_the_cycles_give_no_growth": {"left_on_each_nm2": {"CCC*": 5.4}, "most_limiting_step": "The face is still slowly filling with C, of which the doses remove less than they bring."}}, "optB88-vdW": {"outcomes": {"50 to 650 °C": "no growth of Ni, with solid C favoured"}, "°C": [100, 150, 200, 250, 300, 350, 400], "Ni in a cycle": [0, 0, 0, 0, 0, 0, 0], "Ni from the precursor alone, with no sink for its carbon": [0, 0, 0, 0, 0, 0, 0], "Ni from the precursor alone, if its residues can form solids, and its carbon graphite, with no barrier": [0, 0, 0, 0, 1.9, 6.5, 92], "C left in broken ligands by its first dose": [14, 16, 16, 16, 16, 17, 17], "at_400_°C_where_the_cycles_give_no_growth": {"left_on_each_nm2": {"CCC*": 5.4}}}, "RPBE": {"outcomes": {"50 to 575 °C": "no growth of Ni", "600 to 650 °C": "no growth of Ni, with solid C favoured"}, "°C": [100, 150, 200, 250, 300, 350, 400], "Ni in a cycle": [0, 0, 0, 0, 0, 0, 0], "Ni from the precursor alone, with no sink for its carbon": [0, 0, 0, 0, 0, 0, 0], "Ni from the precursor alone, if its residues can form solids, and its carbon graphite, with no barrier": [0, 0, 0, 0, 0, 0, 0], "C left in broken ligands by its first dose": [0, 0, 0, 0, 0, 0, 0], "at_400_°C_where_the_cycles_give_no_growth": {"left_on_each_nm2": {}, "most_limiting_step": "NiCp2* → Ni(Cp)* + (Cp)*, in the dose and purge of NiCp2. Its barrier on the bare face is 0.67 eV. Made ten times faster both ways, it raises the growth a few cycles later from 6.2e-06 to 5.6e-05, the most of 39 tried that pile up no residue. Over the last 20 of 200 more cycles the mean growth is 5.4e-05 with that haste, and 6e-06 without."}}, "rev-vdW-DF2, if every adsorbate crowds every other": {"50 to 650 °C": "no growth of Ni, with solid C favoured"}}, "one_simulated_cycle": {"about": "Cycle 27 of rev-vdW-DF2's simulation at 400 °C, on each nm². Only the largest amounts are given.", "doses": [{"dose": "NiCp2", "gases_given_off_less_taken_up": {}, "left_after_its_purge": {"CCC*": 5.4}}, {"dose": "(CH3)3CNH2", "gases_given_off_less_taken_up": {}, "left_after_its_purge": {"CCC*": 5.4}}]}, "simulated_window_up_to_400_°C": {"rev-vdW-DF2": "none", "r²SCAN+rVV10": "none", "optB88-vdW": "none", "RPBE": "none", "agreement": "No functional has one.", "rev-vdW-DF2, if every adsorbate crowds every other": "none"}}